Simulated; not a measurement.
{"formula": "Sr2Ga2Ge3", "space_group": "Cmcm", "property": "plasma frequency and Fermi velocity", "method": {"name": "r²SCAN", "program": "The DFT code and BoltzTraP2 26.3.1", "known_error": "In our tests on 28 metals, its plasma frequencies missed the measured ones by 13% in the median and were mostly too high, most of all in the magnets Fe and FeSn, at 1.7 and 2.6 times the measured."}, "notes": ["BoltzTraP2 interpolated the bands from 1960 irreducible k-points. The sums over the Fermi surface are at 300 K, without spin–orbit coupling. The plasma frequency is Drude's, unscreened. All electrons are taken to have one mean free path λ, which isn't calculated. Correlations that make electrons heavier are left out."], "values": {"plasma_frequency_eV": 3.72, "rms_fermi_velocity_1e5_m_per_s": 6.08, "resistivity_times_mean_free_path_1e-16_ohm_m2": 23.5, "lowest_plasma_frequency_eV": 2.93, "highest_plasma_frequency_eV": 4.18, "resistivity_times_mean_free_path_along_best_axis_1e-16_ohm_m2": 18.8, "resistivity_times_mean_free_path_along_worst_axis_1e-16_ohm_m2": 34.4}, "structure": {"cell": {"a": 4.805, "b": 19.264, "c": 7.197}, "sites": [["Sr", "4c", 0, 0.0499, 0.25], ["Sr", "4c", 0, 0.8438, 0.25], ["Ga", "8f", 0, 0.3116, 0.5581], ["Ge", "4c", 0, 0.2203, 0.25], ["Ge", "8f", 0, 0.4394, 0.0731]], "relaxed_in": "r²SCAN", "starting_structure": "a calculated one from the Alexandria database"}, "ground_state": {"method": "r²SCAN", "program": "dft", "energy_above_hull_meV_per_atom": 132, "magnetic_order": "none"}, "notes_on_the_results": {"notes": ["The plasma frequency is 4.18 eV along c, 3.92 along a and 2.93 along b, with a root mean square of 3.72. On their own k-mesh, these sums have 0.34 states per eV and atom at the Fermi level.", "The resistivity times λ is 18.8 × 10⁻¹⁶ Ω m² along c, 21.9 along a and 34.4 along b, with a harmonic mean of 23.5."]}, "run_times": {"this_property": ["r²SCAN single point with band energies, 9 runs (14 atoms, 162 k-points): from 11 s (bands at 51 k-points) to 1.7 min (bands at 1,960 k-points) on 16 vCPUs, summing to 7.8 min.", "BoltzTraP2, band interpolation and Boltzmann transport, 5 runs (14 atoms): from 5 s (5 bands, 51 irreducible k-points) to 24 s (6 bands, 1,960 irreducible k-points) on 4 vCPUs (AMD EPYC), summing to 49 s.", "Together these used 2.1 vCPU-hours."]}}